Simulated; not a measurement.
{"formula": "LaCeSbO2", "space_group": "I4mm", "property": "a calculation that gave no result", "of": {"calculation": "magnetocrystalline anisotropy", "settings": {"functional": "r2SCAN", "self-consistent": false}}, "method": {"name": "magnetocrystalline anisotropy, for the crystal as relaxed in r²SCAN", "program": "dft"}, "notes": ["The remaining notes are on the crystal's structure and ground state.", "r²SCAN leaves the 4f electron of trivalent Ce at the Fermi level, which can make an insulator a metal. A partly filled 4f shell has several states in r²SCAN, and a calculation can end in one that is up to 0.1 eV per atom above the lowest.", "Without a U, r²SCAN can turn an insulating oxide or halide with moments into a metal.", "r²SCAN can give a metal moments that are too large, or that the real one lacks, and can choose the wrong order."], "caution": "The crystal's structure or ground state is in some doubt; see the notes after the results.", "structure": {"cell": {"a": 4.024, "c": 13.398}, "sites": [["La", "2a", 0, 0, 0], ["Ce", "2a", 0, 0, 0.3179], ["Sb", "2a", 0, 0, 0.6622], ["O", "4b", 0, 0.5, 0.4036]], "relaxed_in": "r²SCAN", "starting_structure": "a calculated one from the Alexandria database"}, "ground_state": {"method": "r²SCAN", "program": "dft", "energy_above_hull_meV_per_atom": 0, "magnetic_order": "antiferromagnetic"}, "notes_on_the_results": {"notes": ["The anisotropy is not settled, since the spins' response to spin–orbit coupling could not be solved.", "The remaining notes are on the crystal's structure and ground state.", "In its magnetic order, a distortion strains the crystal by up to 0.4%, which is averaged out in the structure that is given."]}, "run_times": {"this_calculation": ["r²SCAN single point with force-theorem magnetic anisotropy, stopped by an error (10 atoms, 200 k-points, spin-polarised): 2.1 min on 16 vCPUs (Intel Xeon)."]}}